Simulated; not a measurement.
{"material": "amorphous SiO₂/largely crystalline HfO₂ with an oxide layer of 50% Ga and 50% Yb", "family": "dipole layers between amorphous silica and largely crystalline hafnia", "design": {"dopant": "Ga", "codopant": "Yb", "share": 50}, "added_cations_1e14_per_cm2": {"Ga": 3.63, "Yb": 3.63}, "method": "Learned potentials made this structure. NEP89 quenched the two films, and PET-MAD relaxed them, and then, with every mass set to 25 u, melted the middle of the stack at 5000 K, held it at 3200 K for 4.5 ps, cooled it to 1400 K in 9 ps and then to 100 K, and relaxed it. r²SCAN in VASP at 420 eV (PAW, Γ point, dipole correction) then relaxed it for up to 12 steps, towards 0.12 eV/Å. Atoms tagged 0 stayed where the potentials put them, and those tagged 2 moved as one body. A threshold shift is the vacuum step of a blank, which is the same stack with a layer of HfO₂, less this stack's. The learned potential is poor for open 4f shells, so it melted Lu in place of Yb, and only the DFT relaxation tells the two apart. There Yb is trivalent, with its 4f electrons held in the core, so their levels are left out of the gap. Our DFT code has no PAW file of Eu, Gd or Yb with 4f in the core, so VASP calculated these cells. The undoped ones are our DFT code's.", "check_against_measurements": "This method missed its check: for six elements, differences between mean shifts were 0.32 V off, where 0.25 was allowed and predicting no change gives 0.44. That supports a large change's direction, and not its size. The other quantities are unchecked. No measured shift was compared for Ga. No measured shift was compared for Yb.", "limits": "There is no silicon channel, gate metal or fixed charge, and the layer was put at the interface by hand. The potentials have no explicit long-range electrostatics. PET-MAD's energies favour large dipoles more than r²SCAN's do, so it probably exaggerates differences between layers. The slab's free faces can set its gap. The melt's height is fixed by an assumed volume for each oxide, which the added thickness mostly repeats.", "note": "This is one small glass. Its step scatters from glass to glass by 0.6 to 1.2 V, depending on the layer, so only the mean of many is a prediction. A state's shares are of its weight inside VASP's PAW spheres, and another division would give other shares.", "zero_of_the_shifts": "The blank only adds HfO₂ to HfO₂, which should shift nothing, yet its vacuum step lies 0.26 ± 0.05 V from that of the stack with no layer, for an unknown cause. So the zero of these shifts is unsure by about that much, and those from the blank were mostly more negative than the measured ones.", "threshold_shift_of_all_cells_V": {"mean": 0.029, "standard_error": 0.077, "cells": 128, "mean_from_the_stack_with_no_layer": 0.294}, "r2SCAN": {"vacuum_step_hafnia_less_silica_eV": -1.767, "slab_gap_eV": 3.228, "highest_filled_state_shares": {"O": 0.87, "Si": 0.0, "Hf": 0.01, "Ga": 0.04, "Yb": 0.08}, "lowest_empty_state_shares": {"O": 0.23, "Si": 0.0, "Hf": 0.45, "Ga": 0.25, "Yb": 0.06}, "threshold_shift_V": 0.385, "largest_force_left_eV_per_angstrom": 0.201, "dopants": {"Ga": {"effective_coordination_number": 3.93, "oxygen_bond_angstrom": 1.886, "share_of_its_oxygens_on_Si": 0.13, "share_of_its_oxygens_on_Hf": 0.67}, "Yb": {"effective_coordination_number": 4.93, "oxygen_bond_angstrom": 2.193, "share_of_its_oxygens_on_Si": 0.48, "share_of_its_oxygens_on_Hf": 0.52}}, "Si_O_Si_bridges": 43, "oxygens_on_one_Si": 10, "O_O_bonds": 0}, "structure_from_the_learned_potentials": {"cell_angstrom": [10.5, 10.5, 29.0], "elements": "O O O O O O O O Si O Si O O O Si O Si O O Si O Si O O Si Si Si O O O Si O O O Si O Si O O O Si O O O O O O O O Si Si Si Si O Si O O O O Si O O Si O Si O Si O O O Si Si Hf O O Hf Hf O O O O Hf O O O O O Hf O Hf O O O O Hf O O Hf O Hf O Hf O O O O O O Hf O O O O Hf Hf Hf O Hf O O Hf O O O Hf O Hf O O O Hf Hf O O Hf O Hf O O O Hf O Hf O O Ga Ga O O Yb O O Ga Yb Yb O Yb Ga O O O O O O", "tags": "00101010110110110010100000011110010101010110100010100010111100111010101121212222121221211112112121121212221122221211212211212212212211211112121111111111111111111111", "positions_angstrom": [[5.346, 7.885, 5.619], [6.791, 5.822, 6.02], [9.027, 0.192, 12.702], [0.037, 2.566, 6.835], [6.628, 6.712, 11.857], [3.437, 4.273, 8.254], [8.706, 5.214, 12.211], [1.665, 0.792, 5.867], [3.812, 8.753, 11.452], [4.768, 1.712, 12.43], [1.586, 2.216, 6.629], [7.263, 4.909, 10.037], [0.098, 9.044, 11.07], [2.336, 8.826, 7.366], [7.219, 10.273, 9.491], [1.859, 3.21, 10.245], [7.77, 0.373, 6.468], [4.191, 5.452, 5.996], [6.2, 0.698, 10.373], [1.474, 7.513, 7.842], [3.878, 10.082, 17.603], [8.383, 5.905, 6.289], [7.542, 0.557, 8.063], [5.347, 9.317, 7.816], [9.937, 8.491, 6.079], [5.214, 8.133, 8.93], [2.143, 9.734, 6.004], [0.342, 3.738, 12.152], [7.063, 8.529, 13.892], [4.107, 7.974, 10.052], [9.76, 10.446, 11.315], [5.153, 6.782, 8.015], [8.458, 3.424, 8.155], [3.656, 2.814, 14.538], [2.932, 2.97, 9.069], [2.149, 1.857, 12.629], [5.375, 6.476, 6.418], [9.426, 10.419, 15.973], [8.534, 5.994, 7.914], [2.362, 8.137, 11.904], [9.028, 3.075, 6.657], [6.362, 4.12, 12.483], [9.886, 4.911, 9.92], [8.937, 9.77, 6.169], [0.557, 6.434, 11.741], [9.098, 7.178, 5.543], [3.725, 9.862, 5.564], [1.899, 6.135, 7.062], [0.235, 1.233, 10.994], [8.52, 4.809, 9.025], [6.092, 7.501, 13.172], [2.922, 4.879, 6.823], [5.168, 9.394, 6.187], [10.449, 7.977, 7.534], [0.275, 9.614, 15.498], [0.84, 8.941, 5.3], [6.63, 8.715, 9.628], [7.059, 1.678, 15.102], [4.883, 4.429, 16.218], [1.137, 2.466, 11.512], [6.382, 10.398, 5.754], [2.355, 1.893, 8.016], [1.062, 7.782, 10.947], [3.77, 10.322, 11.04], [4.748, 1.142, 10.889], [8.192, 1.866, 5.96], [3.504, 1.56, 13.482], [2.261, 3.598, 6.032], [1.515, 7.364, 9.455], [8.988, 4.465, 5.805], [10.14, 5.068, 11.534], [7.178, 5.201, 11.652], [3.911, 2.491, 23.274], [9.176, 4.4, 19.621], [2.622, 4.244, 23.644], [5.687, 7.664, 18.396], [1.246, 4.243, 22.175], [0.123, 9.493, 21.878], [7.903, 5.986, 21.684], [7.898, 9.488, 21.683], [5.636, 7.877, 16.474], [3.908, 9.491, 23.275], [1.765, 2.713, 17.887], [5.376, 5.992, 21.877], [5.062, 7.741, 23.696], [0.648, 3.953, 16.086], [2.649, 9.491, 21.692], [5.393, 0.786, 18.428], [6.834, 5.924, 18.416], [2.669, 3.8, 15.964], [6.62, 3.892, 20.025], [7.867, 7.74, 23.636], [6.755, 0.839, 20.05], [4.329, 2.505, 18.041], [1.245, 7.744, 22.176], [6.809, 7.823, 20.131], [2.617, 0.741, 23.646], [2.941, 6.104, 19.602], [1.505, 7.626, 20.03], [3.913, 5.991, 23.272], [1.534, 0.892, 19.937], [6.497, 4.243, 22.17], [4.009, 7.958, 19.574], [10.308, 7.744, 23.7], [5.064, 4.242, 23.697], [2.619, 7.744, 23.648], [1.112, 9.391, 18.353], [1.454, 4.182, 20.021], [9.156, 9.491, 23.267], [2.653, 5.995, 21.691], [0.126, 2.493, 21.878], [5.372, 9.493, 21.88], [4.011, 4.336, 19.762], [9.158, 2.492, 23.268], [5.472, 4.293, 18.333], [2.715, 9.579, 19.541], [5.059, 0.742, 23.699], [2.905, 2.534, 19.601], [7.866, 0.744, 23.632], [10.306, 0.742, 23.696], [0.344, 7.489, 18.12], [0.514, 9.193, 13.99], [7.869, 4.244, 23.645], [9.715, 5.802, 17.399], [6.489, 0.743, 22.167], [7.9, 2.5, 21.684], [8.054, 9.516, 19.632], [0.129, 5.994, 21.883], [10.311, 4.241, 23.698], [4.058, 0.707, 19.89], [1.243, 0.743, 22.174], [9.158, 5.99, 23.27], [6.847, 2.438, 17.896], [8.67, 10.313, 10.144], [6.492, 7.743, 22.166], [1.649, 5.879, 18.067], [4.387, 6.553, 15.763], [6.65, 9.599, 18.199], [9.428, 2.614, 17.724], [2.651, 2.489, 21.693], [0.263, 4.241, 18.244], [5.374, 2.493, 21.879], [8.133, 2.54, 19.566], [2.646, 5.526, 15.119], [1.459, 0.121, 16.076], [8.05, 2.519, 16.407], [8.186, 6.064, 19.7], [3.058, 8.07, 15.42], [9.213, 0.622, 19.341], [0.386, 0.883, 17.931], [4.172, 2.226, 9.835], [3.668, 0.219, 14.328], [9.64, 5.098, 15.611], [1.328, 7.236, 14.158], [6.08, 3.669, 14.446], [4.304, 6.087, 17.954], [7.948, 10.318, 14.355], [3.174, 9.848, 15.857], [8.022, 4.154, 15.547], [9.166, 7.741, 19.254], [4.818, 8.391, 12.623], [10.19, 6.095, 14.312], [5.522, 6.288, 14.153], [0.322, 8.132, 16.239]]}, "structure_after_r2SCAN": {"cell_angstrom": [10.5, 10.5, 29.0], "elements": "O O O O O O O O Si O Si O O O Si O Si O O Si O Si O O Si Si Si O O O Si O O O Si O Si O O O Si O O O O O O O O Si Si Si Si O Si O O O O Si O O Si O Si O Si O O O Si Si Hf O O Hf Hf O O O O Hf O O O O O Hf O Hf O O O O Hf O O Hf O Hf O Hf O O O O O O Hf O O O O Hf Hf Hf O Hf O O Hf O O O Hf O Hf O O O Hf Hf O O Hf O Hf O O O Hf O Hf O O Ga Ga O O Yb O O Ga Yb Yb O Yb Ga O O O O O O", "tags": "00101010110110110010100000011110010101010110100010100010111100111010101121212222121221211112112121121212221122221211212211212212212211211112121111111111111111111111", "positions_angstrom": [[5.346, 7.885, 5.619], [6.791, 5.822, 6.02], [8.949, 0.302, 12.646], [0.037, 2.566, 6.835], [6.689, 6.831, 11.848], [3.437, 4.273, 8.254], [8.689, 5.21, 12.192], [1.665, 0.792, 5.867], [3.805, 8.79, 11.445], [4.795, 1.81, 12.359], [1.586, 2.216, 6.629], [7.255, 4.977, 10.014], [0.072, 9.056, 11.1], [2.336, 8.826, 7.366], [7.235, 10.268, 9.484], [1.862, 3.231, 10.239], [7.77, 0.373, 6.468], [4.191, 5.452, 5.996], [6.226, 0.697, 10.375], [1.474, 7.513, 7.842], [3.834, 10.431, 17.52], [8.383, 5.905, 6.289], [7.542, 0.557, 8.063], [5.347, 9.317, 7.816], [9.937, 8.491, 6.079], [5.214, 8.133, 8.93], [2.143, 9.734, 6.004], [0.345, 3.774, 12.155], [7.074, 8.709, 13.82], [4.12, 7.986, 10.067], [9.752, 10.479, 11.307], [5.153, 6.782, 8.015], [8.458, 3.424, 8.155], [3.644, 3.079, 14.389], [2.932, 2.97, 9.069], [2.166, 1.918, 12.606], [5.375, 6.476, 6.418], [9.399, 10.866, 15.739], [8.534, 5.994, 7.914], [2.341, 8.187, 11.884], [9.028, 3.075, 6.657], [6.253, 4.268, 12.41], [9.888, 4.894, 9.91], [8.937, 9.77, 6.169], [0.542, 6.455, 11.691], [9.098, 7.178, 5.543], [3.725, 9.862, 5.564], [1.899, 6.135, 7.062], [0.246, 1.252, 10.997], [8.52, 4.809, 9.025], [6.133, 7.624, 13.151], [2.922, 4.879, 6.823], [5.168, 9.394, 6.187], [10.449, 7.977, 7.534], [0.256, 10.042, 15.311], [0.84, 8.941, 5.3], [6.636, 8.713, 9.619], [6.966, 2.02, 15.011], [4.66, 4.737, 16.139], [1.132, 2.5, 11.5], [6.382, 10.398, 5.754], [2.355, 1.893, 8.016], [1.041, 7.808, 10.924], [3.786, 10.355, 11.036], [4.771, 1.168, 10.853], [8.192, 1.866, 5.96], [3.552, 1.744, 13.424], [2.261, 3.598, 6.032], [1.525, 7.391, 9.45], [8.988, 4.465, 5.805], [10.131, 5.09, 11.517], [7.166, 5.296, 11.616], [3.88, 2.895, 23.066], [9.16, 4.759, 19.437], [2.591, 4.648, 23.436], [5.636, 8.079, 18.206], [1.214, 4.647, 21.966], [0.092, 9.898, 21.67], [7.872, 6.391, 21.475], [7.867, 9.892, 21.475], [5.48, 8.279, 16.286], [3.877, 9.895, 23.067], [1.779, 3.132, 17.667], [5.345, 6.396, 21.668], [5.031, 8.146, 23.487], [0.565, 4.382, 15.919], [2.618, 9.896, 21.483], [5.36, 1.16, 18.297], [6.779, 6.329, 18.221], [2.582, 4.128, 15.726], [6.605, 4.301, 19.834], [7.836, 8.144, 23.428], [6.722, 1.218, 19.87], [4.348, 2.869, 17.968], [1.214, 8.148, 21.968], [6.741, 8.261, 19.932], [2.586, 1.146, 23.438], [2.893, 6.505, 19.407], [1.462, 8.006, 19.845], [3.882, 6.395, 23.064], [1.5, 1.316, 19.726], [6.466, 4.647, 21.961], [3.962, 8.343, 19.392], [10.277, 8.148, 23.491], [5.033, 4.646, 23.488], [2.588, 8.148, 23.439], [1.081, 9.783, 18.208], [1.424, 4.576, 19.818], [9.125, 9.895, 23.059], [2.622, 6.399, 21.482], [0.095, 2.898, 21.67], [5.341, 9.898, 21.671], [3.966, 4.745, 19.594], [9.127, 2.897, 23.06], [5.415, 4.678, 18.2], [2.7, 9.971, 19.362], [5.028, 1.147, 23.49], [2.879, 2.927, 19.418], [7.835, 1.148, 23.424], [10.275, 1.147, 23.488], [0.299, 7.898, 17.947], [0.658, 9.596, 13.847], [7.838, 4.649, 23.437], [9.651, 6.206, 17.285], [6.458, 1.148, 21.958], [7.869, 2.905, 21.476], [8.013, 9.908, 19.44], [0.098, 6.399, 21.675], [10.28, 4.645, 23.49], [4.02, 1.088, 19.755], [1.212, 1.147, 21.966], [9.127, 6.395, 23.062], [6.829, 2.808, 17.744], [8.697, 10.309, 10.108], [6.461, 8.147, 21.958], [1.611, 6.298, 17.868], [4.297, 6.857, 15.67], [6.622, 9.989, 17.995], [9.425, 2.998, 17.568], [2.62, 2.894, 21.484], [0.248, 4.645, 18.048], [5.342, 2.898, 21.67], [8.11, 2.924, 19.379], [2.613, 5.839, 14.852], [1.446, 0.517, 15.951], [8.039, 2.853, 16.252], [8.176, 6.416, 19.467], [2.916, 8.336, 15.421], [9.168, 1.006, 19.143], [0.38, 1.278, 17.771], [4.19, 2.23, 9.792], [3.802, 0.46, 14.337], [9.521, 5.512, 15.476], [1.28, 7.568, 14.068], [5.99, 4.027, 14.394], [4.288, 6.485, 17.8], [7.792, 10.596, 14.259], [3.128, 10.119, 15.793], [7.938, 4.513, 15.441], [9.121, 8.14, 19.084], [4.779, 8.419, 12.647], [10.048, 6.568, 14.206], [5.593, 6.428, 14.184], [0.19, 8.582, 16.104]]}, "run_times": ["melt and quench of 2 cells with the learned potential PET-MAD, 64 runs (164 atoms): 2,583 to 5,877 s each on 4 vCPUs (AMD EPYC, Intel Xeon).", "r²SCAN relaxation in VASP, 128 runs (164 atoms): 961 to 6,635 s each on 16 vCPUs (AMD EPYC, Intel Xeon).", "HSE06 single point in VASP, 4 runs (164 atoms): 1,147 to 1,885 s each on 16 vCPUs (AMD EPYC, Intel Xeon)."]}